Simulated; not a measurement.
{"material": "ZrC on AlGaN₂(0001)", "family": "contacts to nitride semiconductors", "design": {"semiconductor": "AlGaN2", "face": "(0001)", "contact": "ZrC"}, "name": "ZrC on AlGaN₂(0001)", "semiconductor": "AlGaN2", "semiconductor_face": "(0001)", "contact": "ZrC", "contact_structure": "rock salt", "contact_space_group": "Fm-3m", "spin": "none, so any magnetic order is left out", "terminating_element": null, "segregated_element": null, "method": "Periodic cells of alternating semiconductor and contact, each with two interfaces and its own orientation of the contact, which takes the strain. The learned potential PET-MAD chose each cell's endings and arrangement. Our DFT code then relaxed all but the semiconductor's middle in r²SCAN (PAW, 480 eV). A barrier joins r²SCAN's Fermi level to the bulk's HSE06 band edges through the electrostatic potential in that middle, with spin–orbit coupling in the valence edge. It is the named face's, and the interface energy is the mean of that face's and the opposite one's. The interface energy is against the bulk semiconductor and the strained contact, whose strain energy is the learned potential's, at the chemical potentials given, which are in the middle of any range that is left free, and against the pure element for any added atoms. That with no reservoir has each cell at the potentials that favour it least, of those that the two crystals allow with the difference between the two mixed elements held as given. A relaxation has settled once its forces are under 0.12 eV/Å and the next step promises under 0.03 eV, or once they are under 0.35 eV/Å and two steps have gained under 0.03 eV.", "check_against_measurements": {"summary": "This method failed its comparison with measurements on such contacts. Against published electron barriers of 13 contacts on GaN and AlN, it was 1.16 eV off (root mean square), though studies of n-type and p-type layers differ by more than that among themselves. Within one study, the difference between two contacts was 1.00 eV off, which is worse than the 0.42 eV of predicting none. AlGaN₂, BN, most compounds and interface energies are unchecked. That comparison came before the search was made to favour stoichiometric faces, and a rerun of most of its cases was still worse than predicting none. The calculated gaps of GaN and AlN are 3.15 and 5.61 eV, against a measured 3.43 (Liu et al., MRS Proceedings) and 6.02 (Physical Review B 82, 075208, 2010). So these values are this method's, and aren't known to be a real contact's.", "properties": {}}, "notes": ["across this face the ordered alloy is a stack of pure planes, and each face is tried with only three of its four endings, so which parent compound's layer the contact meets, and a surplus of up to a plane, needn't be a preference", "on this polar face the barrier is rough, as the potential's slope in the semiconductor's middle is followed in a straight line to the face", "every interface is clean and at 0 K; the search lets the outer 3 to 4 Å of each crystal mix, which for a reactive metal can take up most or all of the contact, as that may be only 11 Å thick", "the search is short and can miss the lowest arrangement, and the barriers have no image lowering or band bending", "the k-mesh is shifted to leave out the zone's centre, so states at a band's very edge aren't sampled; a negative barrier means that the Fermi level lies in the band, and its size is rough", "VASP supplied the band edges' small steps from the k-mesh to the true extrema, and the spin–orbit shift", "the two mixed elements' chemical potentials differ as the energies of formation of AlN and GaN do, or as nearly as the contact allows", "in choosing the cells, any more or less N than a stoichiometric face has was priced at whichever end of the semiconductor's range of chemical potentials favours it least", "AlGaN₂ is an ordered crystal, which stands for the alloy with equal parts", "the search could add or remove outer atoms, so the element that meets the contact needn't be the one that usually ends this face"], "caution": "Some of these results are doubtful; see the notes after them.", "electron_barrier_eV": 0.58, "hole_barrier_eV": 3.61, "hse06_band_gap_eV": 4.18, "interface_energy_J_per_m2": 0.97, "interface_energy_with_no_reservoir_J_per_m2": 2.81, "values_are": "means over the cells", "cells_without_a_result": 0, "barrier_standard_error_eV": 0.19, "barrier_standard_error_is": "from these cells' scatter", "chemical_potentials_against_the_elements_eV": {"Al": -2.6, "Ga": -0.65, "N": -0.65, "Zr": -1.07, "C": -1.07}, "cells": [{"contact_face": "(111)", "contact_strains_percent": [-5.6, -5.6], "area_angstrom2": 25.7, "formula": "C12Al12Ga13N27Zr16", "electron_barrier_eV": 0.96, "hole_barrier_eV": 3.22, "interface_energy_J_per_m2": 0.93, "rough_electron_barrier_at_the_opposite_face_eV": -0.4, "depth_of_the_deepest_atom_whose_bonding_differs_from_the_bulks_angstrom": 5.0, "k_mesh": [6, 6, 1], "largest_force_eV_per_angstrom": 0.173, "relaxation_settled": true, "thickest_mixed_layer_angstrom": 1.1, "contact_atoms": 28, "contact_atoms_over_3.6_angstrom_from_the_semiconductors": 15, "structure_from_the_learned_potential": {"lattice_angstrom": [[0.0, 5.448, 0.0], [-4.718, -2.724, 0.0], [2.825, 0.698, 36.967]], "species": ["Zr", "Zr", "Zr", "C", "C", "C", "Zr", "Zr", "Zr", "N", "N", "N", "Ga", "Ga", "Ga", "N", "N", "N", "Al", "Al", "Al", "N", "N", "N", "Ga", "Ga", "Ga", "N", "N", "N", "Al", "Al", "Al", "N", "N", "N", "Ga", "Ga", "Ga", "N", "N", "N", "Al", "Al", "Al", "N", "N", "N", "Ga", "Ga", "Ga", "Al", "N", "Al", "N", "N", "Al", "Zr", "Ga", "N", "N", "N", "Zr", "Zr", "Zr", "C", "C", "C", "Zr", "Zr", "Zr", "C", "C", "C", "Zr", "Zr", "Zr", "C", "C", "C"], "cartesian_positions_angstrom": [[-3.144, -0.001, -15.104], [0.002, 5.447, -15.104], [-1.571, 2.723, -15.104], [-1.572, 4.539, -13.611], [0.0, 1.815, -13.611], [-3.145, 1.815, -13.611], [-3.146, -1.817, -12.395], [-0.0, 3.631, -12.395], [-1.573, 0.907, -12.395], [-1.572, 2.723, -10.64], [-3.145, -0.001, -10.64], [0.0, -0.001, -10.64], [0.001, 1.815, -9.83], [-1.572, -0.909, -9.83], [-3.144, 1.815, -9.83], [-3.145, 1.816, -7.926], [-1.572, 4.54, -7.926], [0.001, 1.816, -7.926], [-3.145, 0.0, -7.298], [-1.572, 2.724, -7.298], [-0.0, 5.448, -7.298], [-3.147, 0.001, -5.445], [-0.001, 0.001, -5.445], [-1.574, 2.725, -5.445], [-4.719, -0.907, -4.74], [-1.574, 4.541, -4.74], [-3.146, 1.817, -4.74], [-4.718, -0.908, -2.798], [-1.573, 4.54, -2.798], [-3.145, 1.816, -2.798], [-3.145, 0.0, -2.226], [0.0, 0.0, -2.226], [-1.573, 2.724, -2.226], [-3.145, 0.0, -0.334], [0.0, 0.0, -0.334], [-1.573, 2.724, -0.334], [-4.718, -0.908, 0.334], [-1.573, 4.54, 0.334], [-3.145, 1.816, 0.334], [-4.718, -0.908, 2.3], [-1.573, 4.54, 2.3], [-3.145, 1.816, 2.3], [-3.145, 0.0, 2.872], [0.0, 0.0, 2.872], [-1.573, 2.724, 2.872], [-3.135, -0.029, 4.763], [-0.024, 0.021, 4.781], [-1.577, 2.725, 4.788], [-4.722, -0.88, 5.416], [-1.564, 4.525, 5.425], [-3.157, 1.797, 5.514], [-4.382, 2.717, 7.673], [-4.563, -0.829, 7.476], [-2.993, 0.335, 7.73], [-1.433, 4.639, 7.576], [-3.009, 1.985, 8.823], [-1.282, 2.848, 8.371], [-3.418, 2.443, 10.914], [-0.361, 2.554, 10.943], [-3.596, -1.2, 11.97], [-1.908, 1.726, 12.08], [-0.187, 4.274, 12.062], [-0.343, 0.688, 13.478], [-1.881, 3.455, 13.507], [-3.447, 0.673, 13.515], [-0.321, 2.51, 14.792], [-3.462, 2.512, 14.79], [-1.884, -0.208, 14.825], [-3.466, -1.123, 16.269], [-1.892, 1.609, 16.268], [-0.313, 4.33, 16.269], [-1.891, 3.422, 17.654], [-3.462, 0.696, 17.654], [-0.318, 0.696, 17.654], [-0.319, 2.513, 19.069], [-1.891, -0.21, 19.068], [-3.464, 2.513, 19.07], [-3.464, -1.119, 20.484], [-0.319, 4.329, 20.484], [-1.892, 1.605, 20.484]]}, "structure_relaxed_in_r2scan": {"lattice_angstrom": [[0.0, 5.448, 0.0], [-4.718, -2.724, 0.0], [2.827, 0.683, 36.931]], "species": ["Zr", "Zr", "Zr", "C", "C", "C", "Zr", "Zr", "Zr", "N", "N", "N", "Ga", "Ga", "Ga", "N", "N", "N", "Al", "Al", "Al", "N", "N", "N", "Ga", "Ga", "Ga", "N", "N", "N", "Al", "Al", "Al", "N", "N", "N", "Ga", "Ga", "Ga", "N", "N", "N", "Al", "Al", "Al", "N", "N", "N", "Ga", "Ga", "Ga", "Al", "N", "Al", "N", "N", "Al", "Zr", "Ga", "N", "N", "N", "Zr", "Zr", "Zr", "C", "C", "C", "Zr", "Zr", "Zr", "C", "C", "C", "Zr", "Zr", "Zr", "C", "C", "C"], "cartesian_positions_angstrom": [[-3.147, -0.0, -15.148], [0.0, 5.448, -15.149], [-1.573, 2.722, -15.15], [-1.573, 4.54, -13.674], [-0.0, 1.816, -13.682], [-3.146, 1.814, -13.68], [-3.143, -1.819, -12.45], [0.004, 3.628, -12.45], [-1.57, 0.907, -12.45], [-1.571, 2.724, -10.589], [-3.144, -0.001, -10.59], [0.001, -0.0, -10.59], [0.001, 1.816, -9.853], [-1.572, -0.908, -9.853], [-3.145, 1.815, -9.854], [-3.144, 1.816, -7.896], [-1.572, 4.54, -7.895], [0.001, 1.816, -7.896], [-3.145, -0.0, -7.314], [-1.572, 2.724, -7.314], [0.001, 5.448, -7.314], [-3.145, 0.0, -5.426], [0.0, -0.0, -5.426], [-1.572, 2.724, -5.426], [-4.718, -0.908, -4.755], [-1.572, 4.54, -4.755], [-3.145, 1.816, -4.755], [-4.718, -0.908, -2.798], [-1.573, 4.54, -2.798], [-3.145, 1.816, -2.798], [-3.145, 0.0, -2.226], [0.0, 0.0, -2.226], [-1.573, 2.724, -2.226], [-3.145, 0.0, -0.334], [0.0, 0.0, -0.334], [-1.573, 2.724, -0.334], [-4.718, -0.908, 0.334], [-1.573, 4.54, 0.334], [-3.145, 1.816, 0.334], [-4.718, -0.908, 2.3], [-1.573, 4.54, 2.3], [-3.145, 1.816, 2.3], [-3.145, 0.0, 2.872], [0.0, 0.0, 2.872], [-1.573, 2.724, 2.872], [-3.133, -0.028, 4.745], [-0.028, 0.027, 4.755], [-1.578, 2.729, 4.783], [-4.717, -0.875, 5.432], [-1.56, 4.532, 5.452], [-3.167, 1.798, 5.506], [-4.366, 2.736, 7.687], [-4.53, -0.816, 7.47], [-2.964, 0.312, 7.773], [-1.403, 4.649, 7.556], [-2.976, 1.983, 8.758], [-1.249, 2.846, 8.43], [-3.442, 2.442, 10.906], [-0.371, 2.527, 10.97], [-3.585, -1.215, 11.964], [-1.927, 1.708, 12.05], [-0.199, 4.271, 12.039], [-0.342, 0.672, 13.48], [-1.888, 3.433, 13.491], [-3.449, 0.66, 13.493], [-0.327, 2.498, 14.766], [-3.468, 2.497, 14.776], [-1.891, -0.223, 14.79], [-3.471, -1.136, 16.242], [-1.898, 1.597, 16.242], [-0.317, 4.316, 16.243], [-1.894, 3.41, 17.603], [-3.465, 0.681, 17.603], [-0.323, 0.683, 17.604], [-0.322, 2.5, 19.017], [-1.895, -0.224, 19.016], [-3.468, 2.5, 19.019], [-3.466, -1.133, 20.408], [-0.32, 4.314, 20.409], [-1.893, 1.591, 20.408]]}}, {"contact_face": "(111)", "contact_strains_percent": [-5.6, -5.6], "area_angstrom2": 25.7, "formula": "C12Al12Ga12N27Zr16", "electron_barrier_eV": 0.41, "hole_barrier_eV": 3.77, "interface_energy_J_per_m2": 0.92, "rough_electron_barrier_at_the_opposite_face_eV": 0.04, "depth_of_the_deepest_atom_whose_bonding_differs_from_the_bulks_angstrom": 5.0, "k_mesh": [6, 6, 1], "largest_force_eV_per_angstrom": 0.09, "relaxation_settled": true, "thickest_mixed_layer_angstrom": 1.1, "contact_atoms": 28, "contact_atoms_over_3.6_angstrom_from_the_semiconductors": 15, "structure_from_the_learned_potential": {"lattice_angstrom": [[0.0, 5.448, 0.0], [-4.718, -2.724, 0.0], [-1.566, -0.918, 37.115]], "species": ["Zr", "Zr", "Zr", "C", "C", "C", "Zr", "Zr", "Zr", "N", "N", "N", "Ga", "Ga", "Ga", "N", "N", "N", "Al", "Al", "Al", "N", "N", "N", "Ga", "Ga", "Ga", "N", "N", "N", "Al", "Al", "Al", "N", "N", "N", "Ga", "Ga", "Ga", "N", "N", "N", "Al", "Al", "Al", "N", "N", "N", "Ga", "Ga", "Ga", "Al", "Al", "Al", "N", "N", "N", "Zr", "N", "N", "N", "Zr", "Zr", "Zr", "C", "C", "C", "Zr", "Zr", "Zr", "C", "C", "C", "Zr", "Zr", "Zr", "C", "C", "C"], "cartesian_positions_angstrom": [[-0.004, 1.814, -15.148], [-3.149, 1.814, -15.148], [-1.576, 4.538, -15.148], [-0.002, 5.444, -13.675], [-3.148, -0.004, -13.675], [-1.575, 2.72, -13.675], [-1.575, 0.906, -12.399], [-3.148, -1.818, -12.399], [-0.002, 3.63, -12.399], [-1.574, 2.723, -10.606], [-3.146, -0.001, -10.606], [-0.001, -0.001, -10.606], [-0.0, 1.815, -9.833], [-3.146, 1.815, -9.833], [-1.573, -0.909, -9.833], [0.001, 1.816, -7.917], [-3.145, 1.816, -7.917], [-1.572, -0.908, -7.917], [-1.573, 2.724, -7.302], [-3.145, 0.0, -7.302], [-0.0, 0.0, -7.302], [-3.146, 0.001, -5.441], [-0.001, 0.001, -5.441], [-1.574, 2.725, -5.441], [-4.719, -0.907, -4.746], [-1.573, 4.541, -4.746], [-3.146, 1.817, -4.746], [-4.718, -0.908, -2.798], [-1.573, 4.54, -2.798], [-3.145, 1.816, -2.798], [-3.145, 0.0, -2.226], [0.0, 0.0, -2.226], [-1.573, 2.724, -2.226], [-3.145, 0.0, -0.334], [0.0, 0.0, -0.334], [-1.573, 2.724, -0.334], [-4.718, -0.908, 0.334], [-1.573, 4.54, 0.334], [-3.145, 1.816, 0.334], [-4.718, -0.908, 2.3], [-1.573, 4.54, 2.3], [-3.145, 1.816, 2.3], [-3.145, 0.0, 2.872], [0.0, 0.0, 2.872], [-1.573, 2.724, 2.872], [-3.156, 0.004, 4.792], [0.005, 0.004, 4.791], [-1.576, 2.716, 4.792], [-4.722, -0.908, 5.398], [-1.577, 4.541, 5.528], [-3.148, 1.816, 5.398], [-2.977, -0.105, 7.79], [-1.577, 2.923, 7.785], [-4.894, 2.621, 7.787], [-3.148, 1.811, 7.541], [-4.722, -0.911, 7.542], [-1.575, -0.908, 8.881], [-1.569, -0.919, 11.117], [-0.124, -0.085, 12.27], [-1.57, 2.86, 12.27], [-3.015, -0.085, 12.269], [0.037, 3.6, 13.548], [-3.182, -1.848, 13.545], [-1.573, 0.939, 13.548], [-1.57, -0.921, 14.925], [-3.143, 1.804, 14.926], [0.003, 1.804, 14.927], [-0.005, -0.015, 16.359], [-1.57, 2.721, 16.36], [-3.136, -0.015, 16.359], [0.004, 3.618, 17.76], [-3.143, -1.83, 17.76], [-1.57, 0.895, 17.76], [-3.142, 1.804, 19.169], [-1.57, -0.92, 19.171], [0.003, 1.804, 19.169], [-1.569, 2.71, 20.585], [0.004, -0.014, 20.585], [-3.141, -0.014, 20.585]]}, "structure_relaxed_in_r2scan": {"lattice_angstrom": [[0.0, 5.448, 0.0], [-4.718, -2.724, 0.0], [-1.564, -0.922, 37.088]], "species": ["Zr", "Zr", "Zr", "C", "C", "C", "Zr", "Zr", "Zr", "N", "N", "N", "Ga", "Ga", "Ga", "N", "N", "N", "Al", "Al", "Al", "N", "N", "N", "Ga", "Ga", "Ga", "N", "N", "N", "Al", "Al", "Al", "N", "N", "N", "Ga", "Ga", "Ga", "N", "N", "N", "Al", "Al", "Al", "N", "N", "N", "Ga", "Ga", "Ga", "Al", "Al", "Al", "N", "N", "N", "Zr", "N", "N", "N", "Zr", "Zr", "Zr", "C", "C", "C", "Zr", "Zr", "Zr", "C", "C", "C", "Zr", "Zr", "Zr", "C", "C", "C"], "cartesian_positions_angstrom": [[-0.003, 1.816, -15.162], [-3.149, 1.816, -15.163], [-1.575, 4.54, -15.162], [-0.002, 5.448, -13.692], [-3.148, -0.0, -13.691], [-1.575, 2.723, -13.691], [-1.573, 0.907, -12.436], [-3.146, -1.817, -12.437], [-0.001, 3.631, -12.437], [-1.573, 2.723, -10.561], [-3.146, -0.001, -10.561], [-0.001, -0.001, -10.561], [-0.0, 1.815, -9.849], [-3.146, 1.815, -9.849], [-1.573, -0.909, -9.849], [-0.0, 1.815, -7.89], [-3.146, 1.815, -7.89], [-1.573, -0.909, -7.89], [-1.573, 2.723, -7.315], [-3.146, -0.001, -7.315], [-0.0, -0.001, -7.315], [-3.146, -0.0, -5.424], [-0.0, -0.0, -5.424], [-1.573, 2.724, -5.424], [-4.718, -0.908, -4.758], [-1.573, 4.54, -4.758], [-3.146, 1.816, -4.758], [-4.718, -0.908, -2.798], [-1.573, 4.54, -2.798], [-3.145, 1.816, -2.798], [-3.145, 0.0, -2.226], [0.0, 0.0, -2.226], [-1.573, 2.724, -2.226], [-3.145, 0.0, -0.334], [0.0, 0.0, -0.334], [-1.573, 2.724, -0.334], [-4.718, -0.908, 0.334], [-1.573, 4.54, 0.334], [-3.145, 1.816, 0.334], [-4.718, -0.908, 2.3], [-1.573, 4.54, 2.3], [-3.145, 1.816, 2.3], [-3.145, 0.0, 2.872], [0.0, 0.0, 2.872], [-1.573, 2.724, 2.872], [-3.158, 0.007, 4.763], [0.01, 0.006, 4.768], [-1.573, 2.712, 4.77], [-4.717, -0.908, 5.419], [-1.575, 4.541, 5.548], [-3.146, 1.814, 5.419], [-2.992, -0.096, 7.862], [-1.564, 2.86, 7.895], [-4.843, 2.635, 7.886], [-3.138, 1.804, 7.541], [-4.71, -0.918, 7.541], [-1.564, -0.922, 8.854], [-1.571, -0.919, 11.154], [-0.124, -0.082, 12.288], [-1.572, 2.857, 12.287], [-3.02, -0.082, 12.288], [0.03, 3.604, 13.576], [-3.171, -1.843, 13.578], [-1.571, 0.928, 13.578], [-1.572, -0.919, 14.96], [-3.144, 1.805, 14.932], [0.002, 1.805, 14.932], [-0.006, -0.017, 16.375], [-1.57, 2.721, 16.374], [-3.134, -0.017, 16.374], [0.003, 3.62, 17.748], [-3.142, -1.828, 17.749], [-1.569, 0.896, 17.749], [-3.141, 1.803, 19.157], [-1.569, -0.921, 19.163], [0.004, 1.803, 19.157], [-1.568, 2.711, 20.556], [0.005, -0.013, 20.556], [-3.141, -0.013, 20.556]]}}, {"contact_face": "(111)", "contact_strains_percent": [-5.6, -5.6], "area_angstrom2": 60.0, "formula": "C28Al28Ga35N70Zr37", "electron_barrier_eV": 0.36, "hole_barrier_eV": 3.82, "interface_energy_J_per_m2": 1.04, "rough_electron_barrier_at_the_opposite_face_eV": 0.51, "k_mesh": [4, 4, 1], "largest_force_eV_per_angstrom": 0.139, "relaxation_settled": true, "thickest_mixed_layer_angstrom": 1.2, "contact_atoms": 65, "contact_atoms_over_3.6_angstrom_from_the_semiconductors": 36, "structure_from_the_learned_potential": {"lattice_angstrom": [[-1.573, 8.172, 0.0], [-6.291, -5.448, 0.0], [-0.935, -3.327, 37.819]], "species": ["Zr", "Zr", "Zr", "Zr", "Zr", "Zr", "Zr", "C", "C", "C", "C", "C", "C", "C", "Zr", "Zr", "Zr", "Zr", "Zr", "Zr", "Zr", "N", "N", "N", "N", "N", "N", "N", "Ga", "Ga", "Ga", "Ga", "Ga", "Ga", "Ga", "N", "N", "N", "N", "N", "N", "N", "Al", "Al", "Al", "Al", "Al", "Al", "Al", "N", "N", "N", "N", "N", "N", "N", "Ga", "Ga", "Ga", "Ga", "Ga", "Ga", "Ga", "N", "N", "N", "N", "N", "N", "N", "Al", "Al", "Al", "Al", "Al", "Al", "Al", "N", "N", "N", "N", "N", "N", "N", "Ga", "Ga", "Ga", "Ga", "Ga", "Ga", "Ga", "N", "N", "N", "N", "N", "N", "N", "Al", "Al", "Al", "Al", "Al", "Al", "Al", "N", "N", "N", "N", "N", "N", "N", "Ga", "Ga", "Ga", "Ga", "Ga", "Ga", "Ga", "Al", "Al", "N", "N", "N", "N", "N", "N", "N", "Al", "Al", "Al", "Al", "Al", "Ga", "Ga", "Ga", "N", "N", "N", "N", "Ga", "N", "N", "N", "Ga", "Ga", "Ga", "Zr", "Zr", "N", "N", "N", "N", "N", "N", "N", "Zr", "Zr", "Zr", "Zr", "Zr", "Zr", "Zr", "C", "C", "C", "C", "C", "C", "C", "Zr", "Zr", "Zr", "Zr", "Zr", "Zr", "Zr", "C", "C", "C", "C", "C", "C", "C", "Zr", "Zr", "Zr", "Zr", "Zr", "Zr", "Zr", "C", "C", "C", "C", "C", "C", "C"], "cartesian_positions_angstrom": [[-2.258, -1.041, -15.322], [-4.268, 4.007, -15.323], [-1.343, 5.192, -15.322], [-1.796, 2.069, -15.317], [-7.192, 2.854, -15.317], [-5.172, -2.212, -15.316], [-4.72, 0.903, -15.315], [-5.385, 2.58, -13.838], [-5.842, -0.513, -13.836], [-2.934, 0.638, -13.836], [-2.028, 6.892, -13.806], [-2.452, 3.748, -13.808], [-3.389, -2.485, -13.806], [-6.293, -3.638, -13.756], [-3.146, 5.442, -12.627], [-3.602, 2.329, -12.598], [-4.045, -0.779, -12.596], [-6.514, 1.159, -12.597], [-6.055, 4.259, -12.571], [-1.146, 0.383, -12.571], [-6.96, -1.935, -12.572], [-1.618, 2.686, -10.664], [-4.728, -2.669, -10.666], [-7.81, 2.702, -10.665], [-4.752, 2.726, -10.622], [-6.276, -0.033, -10.622], [-3.126, 0.025, -10.622], [-3.146, 5.447, -10.458], [-6.29, -3.634, -9.892], [-1.577, 4.535, -9.853], [-4.719, 4.544, -9.852], [-1.567, -0.911, -9.852], [-3.151, 1.801, -9.809], [-4.727, -0.899, -9.808], [-6.276, 1.816, -9.808], [-6.29, -3.632, -7.958], [-1.561, 4.529, -7.921], [-1.568, -0.893, -7.921], [-4.733, 4.535, -7.921], [-3.148, 1.819, -7.901], [-4.713, -0.907, -7.9], [-6.291, 1.811, -7.9], [-3.145, 5.448, -7.327], [-0.004, 0.006, -7.308], [-4.721, -2.731, -7.308], [-1.565, 2.724, -7.308], [-3.138, -0.0, -7.292], [-6.294, -0.007, -7.292], [-4.721, 2.73, -7.293], [-4.723, -2.724, -5.443], [-6.293, 0.001, -5.432], [-3.146, 0.0, -5.432], [-4.719, 2.726, -5.433], [-0.0, 0.005, -5.443], [-1.571, 2.722, -5.444], [-3.147, 5.449, -5.454], [-6.292, -3.631, -4.746], [-1.577, 4.54, -4.75], [-4.72, -0.909, -4.746], [-6.292, 1.819, -4.746], [-1.571, -0.91, -4.751], [-3.144, 1.817, -4.746], [-4.718, 4.545, -4.75], [-6.291, -3.632, -2.798], [-1.573, 4.54, -2.798], [-4.718, -0.908, -2.798], [-6.291, 1.816, -2.798], [-1.573, -0.908, -2.798], [-3.145, 1.816, -2.798], [-4.718, 4.54, -2.798], [-4.718, -2.724, -2.226], [-6.291, 0.0, -2.226], [-3.145, 0.0, -2.226], [-4.718, 2.724, -2.226], [0.0, 0.0, -2.226], [-1.573, 2.724, -2.226], [-3.145, 5.448, -2.226], [-4.718, -2.724, -0.334], [-6.291, 0.0, -0.334], [-3.145, 0.0, -0.334], [-4.718, 2.724, -0.334], [0.0, 0.0, -0.334], [-1.573, 2.724, -0.334], [-3.145, 5.448, -0.334], [-6.291, -3.632, 0.334], [-1.573, 4.54, 0.334], [-4.718, -0.908, 0.334], [-6.291, 1.816, 0.334], [-1.573, -0.908, 0.334], [-3.145, 1.816, 0.334], [-4.718, 4.54, 0.334], [-6.291, -3.632, 2.3], [-1.573, 4.54, 2.3], [-4.718, -0.908, 2.3], [-6.291, 1.816, 2.3], [-1.573, -0.908, 2.3], [-3.145, 1.816, 2.3], [-4.718, 4.54, 2.3], [-4.718, -2.724, 2.872], [-6.291, 0.0, 2.872], [-3.145, 0.0, 2.872], [-4.718, 2.724, 2.872], [0.0, 0.0, 2.872], [-1.573, 2.724, 2.872], [-3.145, 5.448, 2.872], [-4.686, -2.711, 4.792], [-6.3, -0.023, 4.763], [-3.177, 0.028, 4.791], [-4.706, 2.725, 4.765], [-0.003, -0.008, 5.075], [-1.586, 2.743, 4.797], [-3.149, 5.424, 4.797], [-6.282, -3.524, 5.328], [-1.562, 4.557, 5.447], [-4.738, -0.896, 5.418], [-6.164, 1.733, 5.417], [-1.687, -0.959, 5.33], [-3.149, 1.842, 5.436], [-4.716, 4.507, 5.431], [-7.84, 2.686, 7.148], [-3.33, 0.134, 7.972], [-4.696, 4.513, 7.401], [-6.273, 1.769, 7.435], [-4.758, -0.863, 7.386], [-1.634, -0.904, 7.494], [-6.25, -3.612, 7.492], [-3.207, 1.884, 7.41], [-1.538, 4.521, 7.423], [-3.115, 5.299, 7.986], [-1.666, 2.748, 7.996], [-4.782, 2.741, 8.108], [-4.53, -2.594, 7.956], [-6.309, -0.02, 8.129], [-1.559, -0.788, 9.452], [-6.069, -3.829, 9.423], [-3.312, 1.79, 10.852], [-3.045, 5.427, 9.873], [-4.785, 2.759, 10.015], [-4.582, -2.728, 9.887], [-1.541, 2.548, 9.88], [-1.317, 4.242, 10.826], [-6.21, -0.109, 10.031], [-3.218, 0.04, 9.895], [0.027, -0.076, 10.195], [-4.629, 4.561, 10.839], [-4.632, -0.991, 10.86], [-6.195, 1.678, 10.896], [-2.589, 6.651, 11.809], [-0.436, 1.56, 11.847], [-3.772, 5.184, 12.609], [-3.979, 2.039, 12.669], [-4.518, -1.01, 12.755], [-0.746, 6.477, 12.642], [-1.128, 3.369, 12.634], [-5.041, -4.122, 12.839], [-1.575, 0.172, 12.841], [-4.767, 3.784, 13.996], [-5.188, 0.696, 13.959], [-2.79, -1.25, 14.161], [-1.821, 4.926, 14.162], [-5.622, -2.373, 14.144], [-2.32, 1.859, 14.161], [0.215, -0.088, 14.299], [-2.967, 3.554, 15.43], [-3.856, -2.701, 15.443], [-3.429, 0.435, 15.438], [-0.042, 4.733, 15.429], [-5.839, 2.363, 15.441], [-2.52, 6.632, 15.484], [-0.492, 1.613, 15.498], [-4.082, 2.116, 16.886], [-3.639, 5.225, 16.905], [-4.535, -0.991, 16.893], [-1.161, 3.288, 16.915], [-4.973, -4.107, 16.918], [-0.706, 6.393, 16.915], [-1.616, 0.171, 16.929], [-1.836, 4.972, 18.303], [-5.203, 0.686, 18.294], [0.185, -0.09, 18.306], [-2.281, 1.86, 18.301], [-4.756, 3.798, 18.302], [-5.654, -2.424, 18.296], [-2.738, -1.257, 18.3], [-5.879, 2.372, 19.709], [-2.96, 3.545, 19.711], [-3.859, -2.684, 19.709], [-0.037, 4.712, 19.708], [-2.512, 6.657, 19.715], [-3.407, 0.431, 19.709], [-0.488, 1.6, 19.714], [-0.713, 6.394, 21.135], [-4.082, 2.114, 21.132], [-4.983, -4.119, 21.128], [-1.166, 3.288, 21.129], [-3.634, 5.228, 21.136], [-4.524, -0.997, 21.127], [-1.61, 0.17, 21.136]]}, "structure_relaxed_in_r2scan": {"lattice_angstrom": [[-1.573, 8.172, 0.0], [-6.291, -5.448, 0.0], [-0.991, -3.73, 37.807]], "species": ["Zr", "Zr", "Zr", "Zr", "Zr", "Zr", "Zr", "C", "C", "C", "C", "C", "C", "C", "Zr", "Zr", "Zr", "Zr", "Zr", "Zr", "Zr", "N", "N", "N", "N", "N", "N", "N", "Ga", "Ga", "Ga", "Ga", "Ga", "Ga", "Ga", "N", "N", "N", "N", "N", "N", "N", "Al", "Al", "Al", "Al", "Al", "Al", "Al", "N", "N", "N", "N", "N", "N", "N", "Ga", "Ga", "Ga", "Ga", "Ga", "Ga", "Ga", "N", "N", "N", "N", "N", "N", "N", "Al", "Al", "Al", "Al", "Al", "Al", "Al", "N", "N", "N", "N", "N", "N", "N", "Ga", "Ga", "Ga", "Ga", "Ga", "Ga", "Ga", "N", "N", "N", "N", "N", "N", "N", "Al", "Al", "Al", "Al", "Al", "Al", "Al", "N", "N", "N", "N", "N", "N", "N", "Ga", "Ga", "Ga", "Ga", "Ga", "Ga", "Ga", "Al", "Al", "N", "N", "N", "N", "N", "N", "N", "Al", "Al", "Al", "Al", "Al", "Ga", "Ga", "Ga", "N", "N", "N", "N", "Ga", "N", "N", "N", "Ga", "Ga", "Ga", "Zr", "Zr", "N", "N", "N", "N", "N", "N", "N", "Zr", "Zr", "Zr", "Zr", "Zr", "Zr", "Zr", "C", "C", "C", "C", "C", "C", "C", "Zr", "Zr", "Zr", "Zr", "Zr", "Zr", "Zr", "C", "C", "C", "C", "C", "C", "C", "Zr", "Zr", "Zr", "Zr", "Zr", "Zr", "Zr", "C", "C", "C", "C", "C", "C", "C"], "cartesian_positions_angstrom": [[-2.259, -1.028, -15.374], [-4.277, 4.02, -15.373], [-1.349, 5.194, -15.372], [-1.805, 2.076, -15.356], [-7.195, 2.858, -15.356], [-5.179, -2.199, -15.358], [-4.724, 0.917, -15.363], [-5.399, 2.596, -13.871], [-5.848, -0.508, -13.868], [-2.935, 0.653, -13.879], [-2.026, 6.894, -13.849], [-2.468, 3.754, -13.855], [-3.399, -2.457, -13.861], [-6.301, -3.628, -13.823], [-3.162, 5.454, -12.678], [-3.643, 2.354, -12.643], [-4.026, -0.731, -12.644], [-6.507, 1.142, -12.645], [-6.062, 4.298, -12.631], [-1.14, 0.379, -12.625], [-6.984, -1.935, -12.632], [-1.599, 2.716, -10.6], [-4.711, -2.698, -10.596], [-7.843, 2.706, -10.605], [-4.745, 2.715, -10.57], [-6.276, -0.019, -10.572], [-3.14, 0.027, -10.569], [-3.144, 5.446, -10.431], [-6.291, -3.632, -9.898], [-1.568, 4.543, -9.857], [-4.718, 4.533, -9.861], [-1.58, -0.907, -9.863], [-3.154, 1.812, -9.822], [-4.72, -0.899, -9.823], [-6.285, 1.81, -9.821], [-6.291, -3.633, -7.918], [-1.562, 4.535, -7.881], [-1.573, -0.896, -7.885], [-4.727, 4.533, -7.884], [-3.147, 1.82, -7.876], [-4.714, -0.908, -7.877], [-6.294, 1.812, -7.876], [-3.145, 5.448, -7.336], [-0.005, 0.004, -7.319], [-4.719, -2.731, -7.32], [-1.566, 2.726, -7.319], [-3.14, 0.0, -7.308], [-6.293, -0.005, -7.306], [-4.721, 2.728, -7.307], [-4.721, -2.725, -5.425], [-6.29, 0.0, -5.416], [-3.146, -0.0, -5.417], [-4.718, 2.723, -5.416], [0.001, 0.003, -5.424], [-1.57, 2.721, -5.424], [-3.146, 5.448, -5.432], [-6.291, -3.632, -4.758], [-1.576, 4.539, -4.763], [-4.718, -0.91, -4.759], [-6.292, 1.817, -4.759], [-1.571, -0.91, -4.763], [-3.144, 1.816, -4.759], [-4.717, 4.542, -4.763], [-6.291, -3.632, -2.798], [-1.573, 4.54, -2.798], [-4.718, -0.908, -2.798], [-6.291, 1.816, -2.798], [-1.573, -0.908, -2.798], [-3.145, 1.816, -2.798], [-4.718, 4.54, -2.798], [-4.718, -2.724, -2.226], [-6.291, 0.0, -2.226], [-3.145, 0.0, -2.226], [-4.718, 2.724, -2.226], [0.0, 0.0, -2.226], [-1.573, 2.724, -2.226], [-3.145, 5.448, -2.226], [-4.718, -2.724, -0.334], [-6.291, 0.0, -0.334], [-3.145, 0.0, -0.334], [-4.718, 2.724, -0.334], [0.0, 0.0, -0.334], [-1.573, 2.724, -0.334], [-3.145, 5.448, -0.334], [-6.291, -3.632, 0.334], [-1.573, 4.54, 0.334], [-4.718, -0.908, 0.334], [-6.291, 1.816, 0.334], [-1.573, -0.908, 0.334], [-3.145, 1.816, 0.334], [-4.718, 4.54, 0.334], [-6.291, -3.632, 2.3], [-1.573, 4.54, 2.3], [-4.718, -0.908, 2.3], [-6.291, 1.816, 2.3], [-1.573, -0.908, 2.3], [-3.145, 1.816, 2.3], [-4.718, 4.54, 2.3], [-4.718, -2.724, 2.872], [-6.291, 0.0, 2.872], [-3.145, 0.0, 2.872], [-4.718, 2.724, 2.872], [0.0, 0.0, 2.872], [-1.573, 2.724, 2.872], [-3.145, 5.448, 2.872], [-4.712, -2.73, 4.77], [-6.307, -0.01, 4.749], [-3.153, 0.015, 4.759], [-4.721, 2.719, 4.745], [0.008, 0.002, 4.795], [-1.565, 2.727, 4.782], [-3.139, 5.447, 4.768], [-6.283, -3.621, 5.435], [-1.569, 4.545, 5.467], [-4.736, -0.899, 5.398], [-6.262, 1.786, 5.43], [-1.595, -0.905, 5.415], [-3.156, 1.837, 5.427], [-4.705, 4.519, 5.418], [-7.819, 2.592, 7.838], [-3.272, 0.084, 7.931], [-4.688, 4.501, 7.358], [-6.246, 1.731, 7.374], [-4.746, -0.889, 7.327], [-1.63, -0.881, 7.383], [-6.26, -3.618, 7.472], [-3.194, 1.865, 7.373], [-1.577, 4.539, 7.437], [-3.159, 5.436, 8.002], [-1.678, 2.744, 8.013], [-4.764, 2.721, 8.081], [-4.535, -2.623, 7.908], [-6.288, -0.059, 8.125], [-1.778, -0.615, 9.99], [-6.066, -3.669, 9.539], [-3.429, 1.781, 10.862], [-3.314, 5.613, 9.802], [-4.83, 2.766, 9.999], [-4.564, -2.669, 9.818], [-1.554, 2.438, 9.907], [-1.331, 4.01, 11.029], [-6.27, -0.162, 10.01], [-3.459, 0.151, 9.791], [0.145, -0.093, 9.715], [-4.694, 4.541, 10.75], [-4.703, -0.998, 10.841], [-6.283, 1.617, 10.837], [-2.602, 6.101, 11.806], [-0.632, 1.086, 11.823], [-3.946, 4.86, 12.678], [-4.046, 1.732, 12.693], [-4.614, -1.326, 12.731], [-0.704, 6.263, 12.695], [-1.174, 2.778, 12.848], [-5.166, -4.513, 12.813], [-1.615, -0.281, 12.994], [-4.844, 3.402, 14.007], [-5.245, 0.332, 13.927], [-2.858, -1.632, 14.162], [-1.878, 4.506, 14.158], [-5.689, -2.784, 14.122], [-2.361, 1.452, 14.204], [0.146, -0.49, 14.296], [-3.032, 3.17, 15.443], [-3.924, -3.09, 15.459], [-3.504, 0.039, 15.465], [-0.114, 4.341, 15.414], [-5.901, 1.988, 15.464], [-2.582, 6.223, 15.476], [-0.55, 1.22, 15.533], [-4.152, 1.725, 16.9], [-3.703, 4.832, 16.909], [-4.598, -1.386, 16.906], [-1.222, 2.899, 16.921], [-5.037, -4.5, 16.925], [-0.772, 6.0, 16.918], [-1.682, -0.218, 16.95], [-1.903, 4.58, 18.282], [-5.27, 0.298, 18.268], [0.123, -0.486, 18.286], [-2.347, 1.47, 18.281], [-4.816, 3.407, 18.282], [-5.718, -2.812, 18.28], [-2.806, -1.653, 18.28], [-5.943, 1.977, 19.688], [-3.023, 3.154, 19.69], [-3.922, -3.08, 19.69], [-0.1, 4.318, 19.689], [-2.573, 6.262, 19.697], [-3.47, 0.035, 19.689], [-0.551, 1.205, 19.695], [-0.776, 6.002, 21.092], [-4.146, 1.72, 21.096], [-5.049, -4.507, 21.092], [-1.227, 2.894, 21.091], [-3.7, 4.834, 21.091], [-4.594, -1.39, 21.089], [-1.676, -0.221, 21.088]]}}], "notes_on_the_results": {"notes": ["in cells 1, 2 and 3 one or more of the contact's atoms have at least four N neighbours, as in their nitride, which the mixed layer's thickness can miss; the barrier is that of this reacted interface", "in cells 2 and 3 the two interfaces together hold much more N than the semiconductor's formula gives, as the search could add and remove atoms; a real contact with less N to draw on could have another barrier", "the search could add or remove atoms at the chemical potentials given, as if from a reservoir, and the interface energy includes what that gained; had the two crystals been their only source, with pure elements left over or the alloy's proportions shifted, the same cells would give 2.81 J/m², or less if those elements reacted in turn"]}, "run_times": ["structure search with the learned potential PET-MAD, 3 runs (79 to 198 atoms): 266 to 768 s each on 16 vCPUs (AMD EPYC, Intel Xeon).", "r²SCAN relaxation in our DFT code, 3 runs (79 to 198 atoms): 126 to 2,189 s each on 16 vCPUs (AMD EPYC, Intel Xeon).", "r²SCAN single point in our DFT code (80 atoms): 183 s on 16 vCPUs (AMD EPYC).", "r²SCAN single point in our DFT code, 2 runs (79 to 198 atoms): 122 to 271 s each on 16 vCPUs (AMD EPYC)."]}